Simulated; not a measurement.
{"formula": "Ba4SrMg", "space_group": "P4/mmm", "property": "plasma frequency and Fermi velocity", "method": {"name": "r²SCAN", "program": "The DFT code and BoltzTraP2 26.3.1", "known_error": "In our tests on 28 metals, its plasma frequencies missed the measured ones by 13% in the median and were mostly too high, most of all in the magnets Fe and FeSn, at 1.7 and 2.6 times the measured."}, "notes": ["BoltzTraP2 interpolated the bands from 396 irreducible k-points. The sums over the Fermi surface are at 300 K, without spin–orbit coupling. The plasma frequency is Drude's, unscreened. All electrons are taken to have one mean free path λ, which isn't calculated. Correlations that make electrons heavier are left out.", "These are the figures of the magnetic order that is given, and can change much with that order."], "caution": "The crystal's structure or ground state is in some doubt; see the notes after the results.", "structure": {"cell": {"a": 4.354, "c": 18.267}, "sites": [["Ba", "2g", 0, 0, 0.3824], ["Ba", "2h", 0.5, 0.5, 0.1843], ["Sr", "1a", 0, 0, 0], ["Mg", "1d", 0.5, 0.5, 0.5]], "relaxed_in": "r²SCAN", "starting_structure": "a calculated one from the Alexandria database"}, "values": {"plasma_frequency_eV": 2.06, "rms_fermi_velocity_1e5_m_per_s": 3.05, "resistivity_times_mean_free_path_1e-16_ohm_m2": 40.2, "lowest_plasma_frequency_eV": 1.47, "highest_plasma_frequency_eV": 2.29, "resistivity_times_mean_free_path_along_best_axis_1e-16_ohm_m2": 32.6, "resistivity_times_mean_free_path_along_worst_axis_1e-16_ohm_m2": 75.1}, "ground_state": {"method": "r²SCAN", "program": "dft", "energy_above_hull_meV_per_atom": 26, "magnetic_order": "ferromagnetic"}, "notes_on_the_results": {"notes": ["The plasma frequency is 2.29 eV in the ab plane and 1.47 along c, with a root mean square of 2.06.", "The resistivity times λ is 32.6 × 10⁻¹⁶ Ω m² in the ab plane and 75.1 along c, with a harmonic mean of 40.2.", "The mean plasma frequency is 1.51 eV for the majority spin and 1.39 eV for the minority spin, which add in squares. In these sums the two spins have 0.37 and 0.64 states per eV and atom, with root-mean-square velocities of 3.71 and 2.60 × 10⁵ m/s. With one relaxation time, the current's spin polarisation is 8%, in favour of the majority spin.", "The remaining notes are on the crystal's structure and ground state.", "DFT often gives a metal weak moments that the real one lacks, so this one's may not be real."]}, "run_times": {"this_property": ["r²SCAN single point with band energies, 7 runs (6 atoms, 256 k-points, spin-polarised): from 20 s (bands at 40 k-points) to 40 s (bands at 320 k-points) on 16 vCPUs (AMD EPYC), summing to 3.6 min.", "BoltzTraP2, band interpolation and Boltzmann transport, 4 runs (6 atoms): from 3 s (14 bands, 180 irreducible k-points) to 5 s (15 bands, 396 irreducible k-points) on 4 vCPUs (Intel Xeon), summing to 17 s.", "Together these used 58 vCPU-minutes."]}}